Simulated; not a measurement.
{"material": "amorphous SiO₂/largely crystalline HfO₂ with an oxide layer of 75% Al and 25% Eu", "family": "dipole layers between amorphous silica and largely crystalline hafnia", "design": {"dopant": "Eu", "codopant": "Al", "share": 75}, "added_cations_1e14_per_cm2": {"Al": 5.44, "Eu": 1.81}, "method": "Learned potentials made this structure. NEP89 quenched the two films, and PET-MAD relaxed them, and then, with every mass set to 25 u, melted the middle of the stack at 5000 K, held it at 3200 K for 4.5 ps, cooled it to 1400 K in 9 ps and then to 100 K, and relaxed it. r²SCAN in VASP at 420 eV (PAW, Γ point, dipole correction) then relaxed it for up to 12 steps, towards 0.12 eV/Å. Atoms tagged 0 stayed where the potentials put them, and those tagged 2 moved as one body. A threshold shift is the vacuum step of a blank, which is the same stack with a layer of HfO₂, less this stack's. The learned potential is poor for open 4f shells, so it melted Y in place of Eu, and only the DFT relaxation tells the two apart. There Eu is trivalent, with its 4f electrons held in the core, so their levels are left out of the gap. Our DFT code has no PAW file of Eu, Gd or Yb with 4f in the core, so VASP calculated these cells. The undoped ones are our DFT code's.", "check_against_measurements": "This method missed its check: for six elements, differences between mean shifts were 0.32 V off, where 0.25 was allowed and predicting no change gives 0.44. That supports a large change's direction, and not its size. The other quantities are unchecked. Measured with Al alone, in other stacks: +40 mV for each 10¹⁴/cm² (Suarez-Segovia et al., IEEE Electron Device Letters), and +0.12 V for 0.56 nm of its oxide (Zheng et al., IEEE Transactions on Electron Devices, 2022). No measured shift was compared for Eu.", "limits": "There is no silicon channel, gate metal or fixed charge, and the layer was put at the interface by hand. The potentials have no explicit long-range electrostatics. PET-MAD's energies favour large dipoles more than r²SCAN's do, so it probably exaggerates differences between layers. The slab's free faces can set its gap. The melt's height is fixed by an assumed volume for each oxide, which the added thickness mostly repeats.", "note": "This is one small glass. Its step scatters from glass to glass by 0.6 to 1.2 V, depending on the layer, so only the mean of many is a prediction. A state's shares are of its weight inside VASP's PAW spheres, and another division would give other shares.", "zero_of_the_shifts": "The blank only adds HfO₂ to HfO₂, which should shift nothing, yet its vacuum step lies 0.26 ± 0.05 V from that of the stack with no layer, for an unknown cause. So the zero of these shifts is unsure by about that much, and those from the blank were mostly more negative than the measured ones.", "threshold_shift_of_all_cells_V": {"mean": 0.061, "standard_error": 0.088, "cells": 125, "mean_from_the_stack_with_no_layer": 0.329}, "r2SCAN": {"vacuum_step_hafnia_less_silica_eV": -2.625, "slab_gap_eV": 3.713, "highest_filled_state_shares": {"O": 0.94, "Si": 0.0, "Hf": 0.0, "Al": 0.0, "Eu": 0.06}, "lowest_empty_state_shares": {"O": 0.14, "Si": 0.0, "Hf": 0.86, "Al": 0.0, "Eu": 0.0}, "threshold_shift_V": 0.945, "largest_force_left_eV_per_angstrom": 0.18, "dopants": {"Al": {"effective_coordination_number": 4.25, "oxygen_bond_angstrom": 1.808, "share_of_its_oxygens_on_Si": 0.5, "share_of_its_oxygens_on_Hf": 0.5}, "Eu": {"effective_coordination_number": 5.55, "oxygen_bond_angstrom": 2.32, "share_of_its_oxygens_on_Si": 0.33, "share_of_its_oxygens_on_Hf": 0.67}}, "Si_O_Si_bridges": 41, "oxygens_on_one_Si": 14, "O_O_bonds": 0}, "structure_from_the_learned_potentials": {"cell_angstrom": [10.5, 10.5, 29.0], "elements": "O O Si O O Si O Si Si O O O Si O O O O O O O O O O Si O O O O O Si Si O Si Si O O O O Si O O O O Si Si O Si Si Si O O Si Si O Si O O O Si O O O Si O Si O O Si O O O Si O O Hf O O O Hf O Hf O O O O O O Hf O O Hf O O O O O Hf O Hf O Hf O Hf O Hf Hf O Hf Hf Hf O Hf O O Hf O O Hf O Hf O Hf O O O O O O O O Hf Hf O Hf O O O O Hf O Hf O O O O O O O O Al Al Eu O O Al Al O Eu Al O O Al O O", "tags": "10111001000001111011110001100110010111100010001010000010110100100001101012122121121112211211112112221122221222212121212211221221111211122221121211111111111111111111", "positions_angstrom": [[6.344, 7.072, 11.264], [4.267, 9.809, 8.95], [2.222, 2.654, 10.761], [0.342, 4.479, 13.076], [0.754, 2.415, 11.412], [1.011, 0.326, 6.903], [6.202, 9.382, 7.03], [7.207, 0.113, 12.311], [4.406, 6.244, 7.372], [1.91, 1.123, 5.801], [3.037, 5.492, 7.762], [6.726, 3.792, 5.342], [10.164, 8.204, 6.79], [1.203, 6.691, 10.078], [10.277, 2.13, 13.895], [5.114, 3.18, 13.936], [8.804, 3.23, 11.796], [7.624, 4.59, 7.76], [2.263, 9.093, 10.539], [7.414, 5.787, 14.666], [5.039, 5.798, 13.183], [2.757, 1.197, 10.223], [8.337, 10.475, 8.02], [10.288, 6.881, 9.332], [7.386, 8.302, 9.069], [2.077, 3.768, 9.559], [7.529, 9.282, 11.465], [5.408, 3.419, 7.624], [9.9, 5.67, 8.326], [0.927, 7.682, 14.054], [8.835, 6.41, 15.142], [10.489, 1.35, 7.608], [3.357, 1.663, 6.328], [2.168, 7.54, 11.091], [8.288, 2.269, 6.688], [4.578, 8.357, 13.073], [3.652, 6.885, 11.147], [2.821, 4.536, 14.357], [7.595, 7.899, 10.616], [9.252, 4.658, 5.838], [2.946, 2.609, 7.609], [0.332, 9.541, 6.177], [1.605, 6.472, 15.025], [2.288, 4.052, 7.937], [7.985, 3.82, 6.37], [8.599, 2.178, 9.324], [7.794, 2.67, 10.632], [4.647, 9.438, 7.409], [2.776, 10.234, 9.507], [0.233, 6.815, 6.155], [1.908, 10.267, 8.127], [6.268, 4.406, 8.613], [8.918, 1.454, 7.927], [4.84, 5.424, 6.006], [3.432, 3.225, 13.6], [10.433, 8.205, 8.404], [1.42, 7.475, 12.52], [6.676, 3.762, 10.062], [7.622, 9.087, 7.684], [9.065, 7.122, 10.464], [4.16, 0.255, 6.556], [5.475, 5.844, 8.58], [10.282, 3.096, 12.522], [4.175, 7.852, 7.162], [10.364, 5.351, 6.794], [8.543, 8.26, 6.631], [1.026, 4.237, 6.936], [4.943, 7.062, 12.178], [9.817, 7.316, 14.148], [4.233, 2.712, 5.412], [7.071, 1.386, 11.283], [5.255, 3.833, 6.027], [5.56, 7.814, 19.993], [6.718, 0.742, 23.598], [6.958, 2.311, 19.573], [6.721, 4.242, 23.608], [1.467, 0.74, 23.598], [7.413, 1.938, 15.195], [2.762, 9.482, 23.229], [10.463, 9.394, 18.161], [6.948, 6.196, 19.585], [9.488, 2.49, 21.839], [8.408, 2.578, 18.149], [4.836, 4.898, 15.97], [5.241, 0.771, 15.87], [9.16, 7.742, 23.65], [6.766, 5.988, 21.646], [1.264, 1.655, 15.729], [8.583, 5.587, 18.715], [6.763, 9.492, 21.641], [1.793, 5.928, 19.442], [0.338, 0.746, 20.024], [5.56, 0.836, 19.951], [2.759, 7.882, 19.17], [6.767, 2.498, 21.644], [0.617, 2.087, 17.938], [4.516, 4.288, 18.06], [1.515, 5.986, 21.646], [2.765, 2.486, 23.232], [6.719, 7.743, 23.599], [6.719, 9.628, 19.44], [5.956, 4.201, 19.812], [8.014, 9.488, 23.224], [4.235, 9.484, 21.839], [0.101, 0.74, 22.124], [8.015, 2.488, 23.228], [5.834, 0.316, 13.215], [8.015, 5.989, 23.231], [2.764, 5.984, 23.233], [0.1, 7.739, 22.125], [3.908, 7.736, 23.656], [4.062, 0.819, 17.741], [3.913, 4.234, 23.658], [2.616, 0.3, 16.525], [5.349, 7.736, 22.128], [0.368, 7.642, 20.04], [4.237, 5.986, 21.845], [9.511, 0.756, 18.281], [1.466, 7.736, 23.601], [0.104, 4.239, 22.129], [3.231, 2.673, 17.877], [1.445, 9.468, 19.572], [9.159, 0.736, 23.649], [9.486, 9.49, 21.833], [7.559, 0.015, 17.609], [3.907, 0.731, 23.651], [1.517, 2.496, 21.645], [5.088, 9.503, 18.043], [0.537, 4.161, 19.828], [2.796, 0.523, 19.341], [4.348, 7.626, 17.967], [5.354, 4.238, 22.132], [5.661, 6.104, 18.088], [1.86, 2.515, 19.5], [1.103, 3.578, 16.004], [4.24, 2.488, 21.845], [1.513, 9.487, 21.642], [9.163, 4.237, 23.652], [5.349, 0.736, 22.126], [5.788, 2.361, 17.811], [9.576, 7.458, 18.2], [1.47, 4.239, 23.606], [8.002, 8.034, 19.357], [9.487, 5.989, 21.842], [0.542, 6.099, 17.926], [3.2, 3.174, 11.983], [9.86, 0.86, 16.096], [8.155, 0.643, 19.906], [8.68, 7.359, 16.466], [8.964, 1.197, 14.604], [3.296, 5.922, 15.653], [9.981, 4.142, 17.593], [3.952, 7.654, 15.984], [2.783, 1.88, 14.292], [6.786, 1.308, 16.723], [0.886, 4.798, 14.703], [9.743, 5.112, 15.558], [3.698, 9.466, 14.619], [5.842, 5.028, 14.485], [8.431, 0.207, 13.34], [3.124, 4.334, 19.687], [5.811, 1.603, 14.366], [3.11, 5.766, 17.586], [1.552, 9.083, 14.527]]}, "structure_after_r2SCAN": {"cell_angstrom": [10.5, 10.5, 29.0], "elements": "O O Si O O Si O Si Si O O O Si O O O O O O O O O O Si O O O O O Si Si O Si Si O O O O Si O O O O Si Si O Si Si Si O O Si Si O Si O O O Si O O O Si O Si O O Si O O O Si O O Hf O O O Hf O Hf O O O O O O Hf O O Hf O O O O O Hf O Hf O Hf O Hf O Hf Hf O Hf Hf Hf O Hf O O Hf O O Hf O Hf O Hf O O O O O O O O Hf Hf O Hf O O O O Hf O Hf O O O O O O O O Al Al Eu O O Al Al O Eu Al O O Al O O", "tags": "10111001000001111011110001100110010111100010001010000010110100100001101012122121121112211211112112221122221222212121212211221221111211122221121211111111111111111111", "positions_angstrom": [[6.398, 6.989, 11.19], [4.267, 9.809, 8.95], [2.243, 2.657, 10.655], [0.44, 4.565, 12.777], [0.762, 2.391, 11.249], [1.011, 0.326, 6.903], [6.202, 9.382, 7.03], [7.217, 0.106, 12.226], [4.406, 6.244, 7.372], [1.91, 1.123, 5.801], [3.037, 5.492, 7.762], [6.726, 3.792, 5.342], [10.164, 8.204, 6.79], [1.227, 6.657, 10.003], [10.397, 2.203, 13.682], [5.233, 3.375, 13.636], [8.808, 3.269, 11.732], [7.624, 4.59, 7.76], [2.251, 9.097, 10.466], [7.496, 5.968, 14.312], [4.923, 6.068, 13.163], [2.81, 1.202, 10.192], [8.337, 10.475, 8.02], [10.288, 6.881, 9.332], [7.386, 8.302, 9.069], [2.052, 3.8, 9.525], [7.495, 9.245, 11.439], [5.408, 3.419, 7.624], [9.9, 5.67, 8.326], [1.026, 7.864, 13.84], [8.918, 6.601, 14.794], [10.489, 1.35, 7.608], [3.357, 1.663, 6.328], [2.232, 7.532, 10.927], [8.288, 2.269, 6.688], [4.598, 8.576, 12.628], [3.712, 6.867, 10.902], [2.899, 4.68, 14.088], [7.623, 7.871, 10.586], [9.252, 4.658, 5.838], [2.946, 2.609, 7.609], [0.332, 9.541, 6.177], [1.701, 6.639, 14.786], [2.288, 4.052, 7.937], [7.985, 3.82, 6.37], [8.599, 2.178, 9.324], [7.783, 2.689, 10.596], [4.647, 9.438, 7.409], [2.789, 10.246, 9.476], [0.233, 6.815, 6.155], [1.908, 10.267, 8.127], [6.268, 4.406, 8.613], [8.918, 1.454, 7.927], [4.84, 5.424, 6.006], [3.534, 3.36, 13.382], [10.433, 8.205, 8.404], [1.585, 7.496, 12.385], [6.658, 3.774, 10.068], [7.622, 9.087, 7.684], [9.092, 7.116, 10.473], [4.16, 0.255, 6.556], [5.475, 5.844, 8.58], [10.34, 3.166, 12.324], [4.175, 7.852, 7.162], [10.364, 5.351, 6.794], [8.543, 8.26, 6.631], [1.026, 4.237, 6.936], [4.943, 7.161, 11.957], [9.91, 7.532, 13.851], [4.233, 2.712, 5.412], [7.063, 1.4, 11.236], [5.255, 3.833, 6.027], [5.686, 8.056, 19.595], [6.874, 0.995, 23.171], [7.066, 2.557, 19.198], [6.877, 4.494, 23.181], [1.623, 0.993, 23.172], [7.56, 2.188, 14.848], [2.918, 9.735, 22.803], [10.583, 9.61, 17.793], [7.057, 6.457, 19.179], [9.644, 2.743, 21.412], [8.418, 2.722, 17.63], [4.943, 5.03, 15.682], [5.388, 1.124, 15.656], [9.315, 7.995, 23.224], [6.922, 6.241, 21.22], [1.359, 1.795, 15.469], [8.707, 5.831, 18.382], [6.919, 9.745, 21.214], [1.922, 6.182, 19.018], [0.451, 0.955, 19.633], [5.681, 1.096, 19.538], [2.878, 8.136, 18.744], [6.923, 2.751, 21.218], [0.709, 2.278, 17.589], [4.63, 4.515, 17.713], [1.671, 6.239, 21.22], [2.921, 2.739, 22.806], [6.875, 7.996, 23.173], [6.83, 9.863, 19.018], [6.072, 4.467, 19.462], [8.17, 9.741, 22.798], [4.391, 9.737, 21.412], [0.257, 0.993, 21.698], [8.171, 2.741, 22.802], [5.857, 0.374, 13.144], [8.171, 6.242, 22.805], [2.919, 6.236, 22.807], [0.256, 7.992, 21.699], [4.064, 7.989, 23.23], [4.222, 1.068, 17.413], [4.069, 4.487, 23.232], [2.727, 0.469, 16.298], [5.505, 7.989, 21.702], [0.507, 7.892, 19.637], [4.393, 6.239, 21.419], [9.628, 0.93, 17.937], [1.622, 7.988, 23.175], [0.26, 4.492, 21.702], [3.332, 2.906, 17.497], [1.608, 9.719, 19.155], [9.315, 0.989, 23.223], [9.642, 9.743, 21.406], [7.628, 0.25, 17.266], [4.063, 0.984, 23.225], [1.673, 2.749, 21.218], [5.178, 9.724, 17.681], [0.662, 4.399, 19.435], [2.924, 0.802, 19.026], [4.464, 7.847, 17.544], [5.51, 4.491, 21.706], [5.782, 6.34, 17.692], [1.998, 2.756, 19.104], [1.165, 3.717, 15.637], [4.396, 2.741, 21.418], [1.669, 9.74, 21.216], [9.319, 4.49, 23.226], [5.505, 0.989, 21.7], [5.885, 2.699, 17.502], [9.701, 7.689, 17.829], [1.626, 4.492, 23.18], [8.108, 8.288, 18.934], [9.643, 6.242, 21.416], [0.654, 6.342, 17.535], [3.257, 3.249, 11.795], [9.956, 0.984, 15.834], [8.266, 0.918, 19.532], [8.751, 7.527, 16.134], [9.062, 1.303, 14.358], [3.447, 6.122, 15.246], [10.06, 4.345, 17.213], [4.099, 7.851, 15.583], [2.94, 2.003, 14.094], [7.014, 1.706, 16.466], [1.005, 4.971, 14.374], [9.837, 5.302, 15.169], [3.817, 9.741, 14.228], [5.941, 5.179, 14.216], [8.473, 0.217, 13.214], [3.23, 4.575, 19.304], [5.939, 1.813, 14.118], [3.235, 6.015, 17.225], [1.613, 9.294, 14.264]]}, "run_times": ["melt and quench of 2 cells with the learned potential PET-MAD, 64 runs (164 atoms): 3,118 to 6,490 s each on 4 vCPUs (AMD EPYC).", "r²SCAN relaxation in VASP, 128 runs (164 atoms): 824 to 10,440 s each on 16 vCPUs (AMD EPYC, Intel Xeon).", "HSE06 single point in VASP, 4 runs (164 atoms): 1,146 to 2,116 s each on 16 vCPUs (AMD EPYC)."]}